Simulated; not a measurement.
{"formula": "K3HBr2", "space_group": "P-3m1", "property": "band gap", "method": {"name": "HSE06, without phonons or spin–orbit coupling, but for the values that name the coupling", "program": "dft"}, "structure": {"cell": {"a": 4.429, "c": 10.943}, "sites": [["K", "1a", 0, 0, 0], ["K", "2d", "1/3", "2/3", 0.3615], ["H", "1b", 0, 0, 0.5], ["Br", "2d", "1/3", "2/3", 0.8194]], "relaxed_in": "r²SCAN+rVV10", "starting_structure": "a calculated one from the Open Quantum Materials Database"}, "values": {"band_gap_eV": 4.6, "gap_type": "indirect", "valence_top_at": "H", "conduction_bottom_at": "A", "least_direct_gap_eV": 5.06, "least_direct_gap_at": "A", "band_gap_with_spin_orbit_eV": 4.6}, "ground_state": {"method": "r²SCAN+rVV10", "program": "dft", "energy_above_hull_meV_per_atom": 24, "band_gap_eV": 4.0, "magnetic_order": "none"}, "notes_on_the_results": {"notes": ["Spin–orbit coupling doesn't change the gap in r²SCAN on this structure, and so is taken not to change HSE06's."], "on_the_method": {"known_error": "In our tests on ten ionic halides to which it gave 4 to 6 eV, HSE06 was 1.1 to 2.6 eV narrower than the measured band gap."}}, "run_times": {"this_property": ["HSE06 single point with band energies (6 atoms, 36 k-points, bands at 3 k-points): 9 s on 16 vCPUs (Intel Xeon).", "r²SCAN single point, 2 runs (6 atoms): 5 s (75 k-points) and 7 s (243 k-points) on 4 vCPUs (Intel Xeon).", "r²SCAN single point with band energies, 2 runs (6 atoms, 75 k-points): 7 s (bands at 24 k-points) and 10 s (bands at 59 k-points) on 4 vCPUs (Intel Xeon).", "r²SCAN+SOC single point with band energies (6 atoms, 75 k-points, with a search for the band edges over many further k-points): 7 s on 16 vCPUs (Intel Xeon).", "Together these used 6.2 vCPU-minutes.", "Of these, the runs added for a study of the band edges with spin–orbit coupling (methods run: r²SCAN, r²SCAN+SOC) used 3.8 vCPU-minutes.", "A calculation may also rest on runs that weren't added for it."]}}